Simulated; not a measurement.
{"formula": "NaMgTeI", "space_group": "P3m1", "property": "orbital make-up of the electronic states", "method": {"name": "r²SCAN+rVV10, with Löwdin's projections of the states", "program": "our DFT code", "known_error": "In our tests on 61 crystals, our DFT code and VASP agreed within 0.05 eV on a centre and 1 point on a share nine times in ten, but another choice of orbitals often changes a share by 10 to 60% of itself, and typically moves a centre by 0.1 eV, or by 0.3 for an early metal's d and 0.7 for a metal's p."}, "notes": ["Our DFT code projects the states on free atoms' orbitals, made orthogonal by Löwdin's method, and our own script averages over energy, so counts and shares are approximate.", "A shell's centre is the mean energy of the middle 80% of its filled states, over all its element's atoms, and its marks are the means around their 10% and 90% points. Its count includes its share of the bonds, so a formally empty shell has one too.", "Energies are from the valence-band top, and states are counted down to −17 eV. A shell may have gaps between its marks, so its centre is a mean and needn't be a level. Weight in a distant band can pull a mark far out, and the centre too.", "The shares of the highest filled and the lowest empty state are means over any states that are degenerate with them. Those within 0.3 eV can differ, since a flatter band nearby can outweigh that state.", "These states are calculated without spin–orbit coupling, which would split I 5p and Te 5p.", "The remaining notes are on the crystal's structure and ground state.", "The gap in r²SCAN+rVV10 is typically 20 to 30% too narrow, by our tests.", "With spin–orbit coupling a gap in r²SCAN+rVV10 is usually too narrow, so it needn't be nearer the real one than the gap without."], "caution": "Some of these results are doubtful; see the notes after them.", "structure": {"cell": {"a": 4.487, "c": 7.595}, "sites": [["Na", "1a", 0, 0, 0], ["Mg", "1b", "1/3", "2/3", 0.4109], ["Te", "1c", "2/3", "1/3", 0.2718], ["I", "1b", "1/3", "2/3", 0.7721]], "relaxed_in": "r²SCAN+rVV10", "starting_structure": "a calculated one from the Alexandria database"}, "values": {"filled_shells": {"Te 5s": {"electrons_per_atom": 1.8, "centre_eV": -9.69, "lower_mark_eV": -10.0, "upper_mark_eV": -9.1}, "Te 5p": {"electrons_per_atom": 5.3, "centre_eV": -1.13, "lower_mark_eV": -2.8, "upper_mark_eV": -0.4}, "I 5p": {"electrons_per_atom": 5.7, "centre_eV": -1.7, "lower_mark_eV": -2.8, "upper_mark_eV": -0.7}}, "shares_within_0.3_eV_of_the_valence_band_top_percent": {"Te 5p": 89, "I 5p": 9, "the rest": 2}, "shares_within_0.3_eV_of_the_conduction_band_bottom_percent": {"Te 5s": 20, "Te 5p": 4, "I 5p": 2, "the rest": 74}, "shares_of_the_highest_filled_state_percent": {"Te 5p": 91, "I 5p": 7, "the rest": 2}, "shares_of_the_lowest_empty_state_percent": {"Te 5s": 22, "Te 5p": 1, "I 5p": 1, "the rest": 76}}, "ground_state": {"method": "r²SCAN+rVV10", "program": "our DFT code", "energy_above_hull_meV_per_atom": 52, "magnetic_order": "none"}, "notes_on_the_results": {"notes": ["The rest of the states lies in shells that aren't named, such as most elements' outer s, or in no orbital, as between the atoms. At the conduction-band bottom it is so large that the named shells are a poor description. Most metals' empty p shells aren't projected on, so their neighbours' counts and shares take in part of that weight."]}, "run_times": {"this_property": ["Our DFT code, r²SCAN+rVV10 single point with density of states (4 atoms, 196 k-points, 1,568-point k-mesh for the density of states): 55 s on 4 vCPUs (Intel Xeon)."]}}